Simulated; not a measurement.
{"formula": "NiAlTeO6", "space_group": "P4_2nm", "property": "electric field gradients and quadrupole couplings", "method": {"name": "r²SCAN+U (U = 2.4 eV on Ni)", "program": "our DFT code", "known_error": "In our tests on 74 crystals, none a known magnet or with a U, 83 quadrupole couplings lay typically 10% from the measured ones, but small ones can be far off, and in four salts with nearly degenerate d orbitals Fe's Mössbauer splittings were mostly 1.6 to 3 times too large."}, "notes": ["The gradients are for atoms at rest. Vzz is the tensor's principal value of largest size. A coupling is the size of eQVzz/h, for the isotope's tabulated quadrupole moment Q (Stone, IAEA, INDC(NDS)-0833, 2021). A site's number counts its element's sites in the structure's order.", "Spin–orbit coupling is left out, which can move the gradients at and beside Te. In our tests it moved some heavy elements' by next to nothing, and Bi's in Bi₂Se₃ by over half.", "The gradient at Ni is less sure than the known error says. In our repeats of gradients over 0.3 × 10²¹ V/m² that passed our other checks, our DFT code's and VASP's sizes differed by over a quarter at 17 of 48 sites of Ni and 12 of 44 of Ir, against 4% of all others.", "The gradients are those of the magnetic state, whose order, uneven filling of the orbitals or slight distortion can give a site a gradient or an asymmetry that the structure's symmetry forbids. Where it makes a site's atoms differ, the largest is given. An NQR line leaves out the hyperfine field of that order, which would split it.", "The remaining notes are on the crystal's structure and ground state.", "In our tests on oxides, the gap in r²SCAN with a U missed measured ones by 0.5 eV on average, and was about as often too wide as too narrow.", "r²SCAN+U can choose the wrong magnetic order, or give one to a crystal that really has none."], "caution": "Some of these results are doubtful; see the notes after them.", "structure": {"cell": {"a": 4.54, "c": 8.668}, "sites": [["Ni", "2a", 0, 0, 0], ["Al", "2a", 0, 0, 0.3308], ["Te", "2a", 0, 0, 0.6631], ["O", "4c", 0.1888, 0.1888, 0.4963], ["O", "4c", 0.1926, 0.1926, 0.1693], ["O", "4c", 0.194, 0.194, 0.8323]], "relaxed_in": "r²SCAN+U (U = 2.4 eV on Ni)", "starting_structure": "a calculated one from the Alexandria database"}, "values": {"sites": {"Ni": {"Vzz_1e21_V_per_m2": -13.1, "asymmetry": 0.01, "isotope": "61Ni", "quadrupole_coupling_size_MHz": 51.3, "highest_NQR_line_MHz": 25.7}, "Al": {"Vzz_1e21_V_per_m2": 1.91, "asymmetry": 0.65, "Vzz_axis": "at right angles to c (towards a neighbouring O)", "isotope": "27Al", "quadrupole_coupling_size_MHz": 6.76, "highest_NQR_line_MHz": 1.89}, "Te": {"Vzz_1e21_V_per_m2": 11.7, "asymmetry": 0.6}, "O1": {"Vzz_1e21_V_per_m2": 12.1, "asymmetry": 0.81, "isotope": "17O", "quadrupole_coupling_size_MHz": 7.48, "highest_NQR_line_MHz": 2.04}, "O2": {"Vzz_1e21_V_per_m2": -12.2, "asymmetry": 0.89, "isotope": "17O", "quadrupole_coupling_size_MHz": 7.57, "highest_NQR_line_MHz": 2.04}, "O3": {"Vzz_1e21_V_per_m2": -13.8, "asymmetry": 0.52, "isotope": "17O", "quadrupole_coupling_size_MHz": 8.57, "highest_NQR_line_MHz": 2.46}}}, "ground_state": {"method": "r²SCAN+U", "program": "our DFT code", "energy_above_hull_meV_per_atom": 57, "magnetic_order": "antiferromagnetic"}, "notes_on_the_results": {"notes": ["By Löwdin's projections, Al's p orbital along the axis of Vzz holds 0.44 electrons, and the two across it 0.43 each on average. These counts move charge from anions to cations, so they compare only between sites with like neighbours, and to about 0.03 electron. In our tests an imbalance of under 0.2 electron followed the gradient poorly.", "Where the asymmetry is near 1, Vzz's sign and axis say little.", "The remaining notes are on the crystal's structure and ground state.", "Against the structure on which the magnetic orders were first compared, the lowest one's relaxation strains the crystal by up to 1.7%.", "The electrons with a U may settle in several states, and this is the lowest that a search found in this cell."]}, "run_times": {"this_property": ["Our DFT code, r²SCAN+U single point with electric field gradients (36 atoms, 108 k-points, spin-polarised): 60 s on 16 vCPUs (AMD EPYC).", "Our DFT code, r²SCAN+U single point (36 atoms, 108 k-points, spin-polarised): 79 s on 16 vCPUs (AMD EPYC).", "Together these used 37 vCPU-minutes."]}}